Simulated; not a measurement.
{"subject": "A step of wet etching: the Ge–Ge bond of Ge(OH)₂F–GeH₃, attacked in water by HF, with 3 further water molecules", "context": "The cluster is a free molecule that stands for one site of germanium, with no lattice to hold it. The etchant is met in dilute HF. Clusters and etchants are crossed systematically, so this needn't be a workable etch, and one step's rate isn't a film's etch rate.", "cluster_smiles": "[OH][Ge:1]([OH])([F])[GeH3:2]", "etchant_smiles": "[FH:3]", "numbered_atoms": "1 is the centre, 2 leaves it, and 3 or an atom like it attacks. Protons on N, O, S and halogens are free to move, so the names are of the starting forms.", "total_charge": 0, "method": {"search": "A learned potential (OrbMol-v2), with a correction for the solvent that we fitted to DFT, searched at random for the complexes, intermediates and saddles, with protons passing directly or by way of the other molecules. It kept only paths on which the named etchant breaks the named bond, though a water may bind the centre too, and which leave the cluster's other bonds whole. So an attack by another of the molecules, on another bond or on a capping group may be faster. Most of that search ran on a quicker network that we taught to copy the potential, which then refined the lowest. All structures are closed shells, so no path by way of radicals, or of the solid's own electrons and holes, was searched.", "structures_and_vibrations": "B3LYP-D4 in PySCF, in a C-PCM continuum of water with SMD's radii (but at least 2 Å for metals), then converged the lowest candidates, followed each saddle downhill to both its ends by relaxations in short steps, and gave the vibrations, by differences of its forces. Its basis is def2-SVP on H to F, and def2-TZVP on heavier atoms without the main groups' f functions, with diffuse functions on N, chalcogens and halogens. Every structure, vibration and energy here is from DFT or beyond. ", "energies": "Final energies are single points by PySCF, in the def2-TZVPD basis with density fitting, in SMD's continuum of water at 25 °C, with SMD18's radii for Br and I and at least 2 Å for each metal. Elements past Kr have def2's scalar-relativistic core potentials, and there is no other relativity, no spin–orbit coupling and no counterpoise correction. The second continuum is C-PCM, with 1.2 times the van der Waals radii (1.32 Å for H, and at least 2.4 Å for metals) and no surface tensions. The values in a vacuum are on the same structures. There most ions with two or more negative charges don't bind their last electrons, which only the basis holds in. CCSD(T) is a composite estimate of its basis limit in a vacuum, with ωB97M-V's solvation energy added: Hartree–Fock in quadruple zeta, MP2's correlation extrapolated from triple and quadruple zeta (both by PySCF), and Psi4's DLPNO-CCSD(T) less its local MP2 in triple zeta, with its normal cut-offs, but for a tight one on pairs and looser ones on triples. The bases are jun-cc-pV(n+d)Z for H, B to F and Al to Cl, cc-pwCVnZ for the d block, and aug-cc-pwCVnZ less its highest diffuse shell for the heavier p block, with core potentials from Cu on. The d block's outer cores and the heavier p block's d shells are correlated, and other cores are frozen. On 14 small reactions of ours, the local approximation was 0.014 eV (0.6% of their mean size) from canonical CCSD(T) on average, and at most 0.04 eV (3%), and bound every complex a little too weakly.", "charges_and_bond_orders": "Charges, Wiberg's bond orders (both in intrinsic atomic orbitals) and frontier levels are ωB97M-V's in SMD. Atoms are numbered by their lines in that point's own structure, and angles are in degrees.", "free_energies": "A free energy adds to each method's energy the zero-point and thermal terms of a rigid rotor and harmonic oscillator, with Grimme's free-rotor entropy for soft modes, at 1 mol/L. Each state is the lowest arrangement that was found for it, with no symmetry number or entropy of conformers, so values are for one bond. Changes of conformer and of hydrogen bonds, the moves of protons away from an intermediate's centre or within the reactants' and products' complexes, and a metal's uptake of water are all taken to be fast.", "barriers_and_rates": "The barrier is the largest rise in free energy along the path, from the separate reactants, their complex, or any intermediate that is reached before that rise's top. B3LYP-D4, with estimated thermal terms, judges which minima off the path are so reached. But where such a minimum seemed deep enough to raise the barrier, and its way in lay within about 30 kJ/mol of that top, ωB97M-V at 25 °C settles it for all methods. Every method's barrier is along the path that is lowest by ωB97M-V, which needn't be its own lowest. Rates are Eyring's, with no tunnelling or recrossing. The continuum is that of pure water at 25 °C at every temperature, which is a rough stand-in for a hot or concentrated bath, and its own entropy is counted in the energy. Bringing molecules together costs a gas's entropy here, so a barrier from the separate reactants probably grows too fast with temperature, by roughly 15 kJ/mol in 100 K, and these rates give no reliable activation energy."}, "known_errors": "These calculations missed their check against measurements, in every method. On 31 measured rates of molecules in water, ωB97M-V's barriers are 13 kJ/mol (17%) off on average, which is over a hundredfold in rate. It orders 49 of 53 clearly different pairs of molecules' rates rightly, but its differences are about as far off as the measured ones are large. Against 19 etch rates of Si, Ge and their compounds, each taken as one site's barrier, it's 27 kJ/mol (30%) off, and orders only 16 of 21 clear pairs rightly, so it doesn't predict selectivities. Its 22 activation energies are 30 kJ/mol (51%) too low on average. No molecule tested an oxidation, fluoride's attack on Si, or any bond of Si or Ge but Si–O, and nothing tested HfO₂, ZrO₂, a low-k film or any III–V compound but AlN. For bonds of Ge, ωB97M-V rightly makes SiGe slower than Si in TMAH, but with a barrier 40 kJ/mol (46%) too high. That of Ge in H₂O₂ is 57 (83%) too high, which wrongly makes it slower than Si there, though it really etches far faster. In our own tests, three new searches in place of the one, with an earlier and less thorough way of following them up, moved 102 barriers by 4 kJ/mol (6%) on average, 13 of them by over 10, and by at most 26. Converging and vibrating the structures again in a triple-zeta basis on every atom moved 21 smaller cases' barriers by 1.2 kJ/mol (1.4%) on average, and by at most 4. The forces leave out the grid's response. Adding it, on a finer grid, moved 34 structures' free energies by 0.3 kJ/mol on average (0.4% of a typical barrier), and by at most 3.", "separate_reactants": {"about": "The zero of every level is the cluster alone at 1 mol/L, and the etchant together with its waters at 1 mol/L, each in the continuum.", "cluster": {"centre": "Ge2", "centre's_charge": 1.41, "centre's_neighbours": [{"atoms": "Ge2–Ge5", "group": "GeH₃, which leaves", "length_ang": 2.443, "bond_order": 0.9, "charge": 0.3}, {"atoms": "Ge2–O1", "group": "OH", "length_ang": 1.79, "bond_order": 0.78, "charge": -0.87, "hydrogen_bonds_accepted": 0, "angle_from_the_leaving_atom": 120}, {"atoms": "Ge2–O3", "group": "OH", "length_ang": 1.791, "bond_order": 0.78, "charge": -0.87, "hydrogen_bonds_accepted": 0, "angle_from_the_leaving_atom": 121}, {"atoms": "Ge2–F4", "group": "F", "length_ang": 1.803, "bond_order": 0.58, "charge": -0.61, "hydrogen_bonds_accepted": 0, "angle_from_the_leaving_atom": 109}], "highest_filled_eV": -10.371, "lowest_empty_eV": 0.717}, "etchant_with_its_waters": {"molecules": "HF + 3 H₂O", "highest_filled_eV": -11.694}}, "mechanism": "associative: the centre takes a new group, and the bond breaks afterwards", "lowest_path_found": [{"point": "the reactants' complex", "molecules": "Ge₂H₅O₂F + HF + 3 H₂O", "free_energy_at_25_C_kJ_per_mol": {"ωB97M-V": 21.7, "PBE0-D3(BJ)": 16.9, "r²SCAN-D4": 16.4, "LC-ωPBE-D3(BJ)": 21.4, "ωB97M-V in C-PCM": 20.4}, "energy_without_thermal_terms_by_ωB97M-V_kJ_per_mol": -29.6, "centre": "Ge2", "centre's_charge": 1.4, "centre's_neighbours": [{"atoms": "Ge2–Ge5", "group": "GeH₃, which leaves", "length_ang": 2.439, "bond_order": 0.91, "charge": 0.32}, {"atoms": "Ge2–O1", "group": "OH", "length_ang": 1.786, "bond_order": 0.79, "charge": -0.84, "hydrogen_bonds_accepted": 1, "angle_from_the_leaving_atom": 114}, {"atoms": "Ge2–O3", "group": "OH", "length_ang": 1.805, "bond_order": 0.74, "charge": -0.84, "hydrogen_bonds_accepted": 1, "angle_from_the_leaving_atom": 119}, {"atoms": "Ge2–F4", "group": "F", "length_ang": 1.797, "bond_order": 0.59, "charge": -0.6, "hydrogen_bonds_accepted": 0, "angle_from_the_leaving_atom": 112}]}, {"point": "saddle 1", "what": "Between the two ends of its descents, Ge2–F6 forms, H18 moves from F6 to O8 and H20 moves from O8 to O3.", "unstable_mode_per_cm": "120i", "that_mode_mostly_changes": ["F6–H18", "Ge2–F6", "O3–H20"], "free_energy_at_25_C_kJ_per_mol": {"ωB97M-V": 51.3, "PBE0-D3(BJ)": 53.2, "r²SCAN-D4": 42.2, "LC-ωPBE-D3(BJ)": 54.8, "ωB97M-V in C-PCM": 48.0}, "energy_without_thermal_terms_by_ωB97M-V_kJ_per_mol": -5.2, "centre": "Ge2", "centre's_charge": 1.37, "centre's_neighbours": [{"atoms": "Ge2–Ge5", "group": "GeH₃, which leaves", "length_ang": 2.429, "bond_order": 0.92, "charge": 0.3}, {"atoms": "Ge2–O1", "group": "OH", "length_ang": 1.8, "bond_order": 0.76, "charge": -0.88, "hydrogen_bonds_accepted": 0, "angle_from_the_leaving_atom": 128}, {"atoms": "Ge2–O3", "group": "OH", "length_ang": 1.825, "bond_order": 0.71, "charge": -0.83, "hydrogen_bonds_accepted": 1, "angle_from_the_leaving_atom": 117}, {"atoms": "Ge2–F4", "group": "F", "length_ang": 1.865, "bond_order": 0.49, "charge": -0.61, "hydrogen_bonds_accepted": 1, "angle_from_the_leaving_atom": 101}, {"atoms": "Ge2–F6", "group": "F", "length_ang": 2.212, "bond_order": 0.24, "charge": -0.64, "hydrogen_bonds_accepted": 1, "angle_from_the_leaving_atom": 83}], "other_changing_bonds": [{"atoms": "O3–H20", "length_ang": 1.483, "bond_order": 0.21}, {"atoms": "F6–H18", "length_ang": 1.34, "bond_order": 0.25}, {"atoms": "O8–H18", "length_ang": 1.074, "bond_order": 0.57}, {"atoms": "O8–H20", "length_ang": 1.049, "bond_order": 0.61}]}, {"point": "intermediate 1", "what": "an adduct", "molecules": "Ge₂H₆O₂F₂ + 3 H₂O", "free_energy_at_25_C_kJ_per_mol": {"ωB97M-V": 15.6, "PBE0-D3(BJ)": 22.2, "r²SCAN-D4": 14.2, "LC-ωPBE-D3(BJ)": 23.1, "ωB97M-V in C-PCM": 8.3}, "energy_without_thermal_terms_by_ωB97M-V_kJ_per_mol": -47.3, "centre": "Ge2", "centre's_charge": 1.42, "centre's_neighbours": [{"atoms": "Ge2–Ge5", "group": "GeH₃, which leaves", "length_ang": 2.441, "bond_order": 0.91, "charge": 0.29}, {"atoms": "Ge2–O1", "group": "OH₂", "length_ang": 2.128, "bond_order": 0.34, "charge": -0.72, "hydrogen_bonds_accepted": 0, "angle_from_the_leaving_atom": 89}, {"atoms": "Ge2–O3", "group": "OH", "length_ang": 1.811, "bond_order": 0.73, "charge": -0.84, "hydrogen_bonds_accepted": 1, "angle_from_the_leaving_atom": 128}, {"atoms": "Ge2–F4", "group": "F", "length_ang": 1.86, "bond_order": 0.5, "charge": -0.65, "hydrogen_bonds_accepted": 0, "angle_from_the_leaving_atom": 99}, {"atoms": "Ge2–F6", "group": "F", "length_ang": 1.794, "bond_order": 0.59, "charge": -0.6, "hydrogen_bonds_accepted": 0, "angle_from_the_leaving_atom": 122}]}, {"point": "saddle 2", "what": "Between the two ends of its descents, Ge2–Ge5 breaks and H15 moves from O1 to O8.", "unstable_mode_per_cm": "90i", "that_mode_mostly_changes": ["Ge2–Ge5"], "free_energy_at_25_C_kJ_per_mol": {"ωB97M-V": 175.3, "PBE0-D3(BJ)": 170.7, "r²SCAN-D4": 162.8, "LC-ωPBE-D3(BJ)": 190.1, "ωB97M-V in C-PCM": 177.2}, "energy_without_thermal_terms_by_ωB97M-V_kJ_per_mol": 121.4, "centre": "Ge2", "centre's_charge": 1.89, "centre's_neighbours": [{"atoms": "Ge2–Ge5", "group": "GeH₃, which leaves", "length_ang": 3.539, "bond_order": 0.09, "charge": -0.34}, {"atoms": "Ge2–O1", "group": "OH", "length_ang": 1.767, "bond_order": 0.77, "charge": -0.81, "hydrogen_bonds_accepted": 1, "angle_from_the_leaving_atom": 81}, {"atoms": "Ge2–O3", "group": "OH", "length_ang": 1.754, "bond_order": 0.83, "charge": -0.83, "hydrogen_bonds_accepted": 1, "angle_from_the_leaving_atom": 67}, {"atoms": "Ge2–F4", "group": "F", "length_ang": 1.749, "bond_order": 0.65, "charge": -0.55, "hydrogen_bonds_accepted": 0, "angle_from_the_leaving_atom": 80}, {"atoms": "Ge2–F6", "group": "F", "length_ang": 1.752, "bond_order": 0.65, "charge": -0.56, "hydrogen_bonds_accepted": 0, "angle_from_the_leaving_atom": 171}]}, {"point": "intermediate 2", "what": "an intermediate with the bond broken and a new group on the centre", "molecules": "GeH₂O₂F₂ + GeH₃⁻ + H₃O⁺ + 2 H₂O", "free_energy_at_25_C_kJ_per_mol": {"ωB97M-V": 168.3, "PBE0-D3(BJ)": 160.7, "r²SCAN-D4": 152.1, "LC-ωPBE-D3(BJ)": 180.4, "ωB97M-V in C-PCM": 172.7}, "energy_without_thermal_terms_by_ωB97M-V_kJ_per_mol": 118.5, "centre": "Ge2", "centre's_charge": 1.91, "centre's_neighbours": [{"atoms": "Ge2–Ge5", "group": "GeH₃, which leaves", "length_ang": 4.286, "bond_order": 0, "charge": -0.3}, {"atoms": "Ge2–O1", "group": "OH", "length_ang": 1.743, "bond_order": 0.86, "charge": -0.86, "hydrogen_bonds_accepted": 0, "angle_from_the_leaving_atom": 142}, {"atoms": "Ge2–O3", "group": "OH", "length_ang": 1.749, "bond_order": 0.82, "charge": -0.83, "hydrogen_bonds_accepted": 1, "angle_from_the_leaving_atom": 41}, {"atoms": "Ge2–F4", "group": "F", "length_ang": 1.749, "bond_order": 0.65, "charge": -0.56, "hydrogen_bonds_accepted": 0, "angle_from_the_leaving_atom": 111}, {"atoms": "Ge2–F6", "group": "F", "length_ang": 1.754, "bond_order": 0.64, "charge": -0.56, "hydrogen_bonds_accepted": 0, "angle_from_the_leaving_atom": 71}]}, {"point": "saddle 3", "what": "Between the two ends of its descents, H11 moves from O3 to Ge5 and H15 moves from O9 to O3.", "unstable_mode_per_cm": "720i", "that_mode_mostly_changes": ["O3–H11", "Ge5–H11"], "free_energy_at_25_C_kJ_per_mol": {"ωB97M-V": 167.6, "PBE0-D3(BJ)": 157.2, "r²SCAN-D4": 145.7, "LC-ωPBE-D3(BJ)": 176.0, "ωB97M-V in C-PCM": 168.9}, "energy_without_thermal_terms_by_ωB97M-V_kJ_per_mol": 125.2, "note": "By ωB97M-V, with the thermal terms, it lies under a neighbouring minimum, and so is no barrier from that side.", "centre": "Ge2", "centre's_charge": 1.89, "centre's_neighbours": [{"atoms": "Ge2–Ge5", "group": "GeH₃, which leaves", "length_ang": 4.242, "bond_order": 0, "charge": -0.17}, {"atoms": "Ge2–O1", "group": "OH", "length_ang": 1.749, "bond_order": 0.85, "charge": -0.87, "hydrogen_bonds_accepted": 0, "angle_from_the_leaving_atom": 142}, {"atoms": "Ge2–O3", "group": "OH", "length_ang": 1.738, "bond_order": 0.87, "charge": -0.87, "hydrogen_bonds_accepted": 1, "angle_from_the_leaving_atom": 39}, {"atoms": "Ge2–F4", "group": "F", "length_ang": 1.754, "bond_order": 0.64, "charge": -0.57, "hydrogen_bonds_accepted": 0, "angle_from_the_leaving_atom": 112}, {"atoms": "Ge2–F6", "group": "F", "length_ang": 1.759, "bond_order": 0.62, "charge": -0.57, "hydrogen_bonds_accepted": 0, "angle_from_the_leaving_atom": 72}], "other_changing_bonds": [{"atoms": "O3–H11", "length_ang": 1.163, "bond_order": 0.46}, {"atoms": "O3–H15", "length_ang": 1.545, "bond_order": 0.18}, {"atoms": "Ge5–H11", "length_ang": 1.928, "bond_order": 0.45}, {"atoms": "O9–H15", "length_ang": 1.027, "bond_order": 0.65}]}, {"point": "the products' complex", "molecules": "GeH₃O₃F₂⁻ + GeH₄ + H₃O⁺ + H₂O", "free_energy_at_25_C_kJ_per_mol": {"ωB97M-V": 22.0, "PBE0-D3(BJ)": 33.8, "r²SCAN-D4": 12.6, "LC-ωPBE-D3(BJ)": 22.0, "ωB97M-V in C-PCM": 29.8}, "energy_without_thermal_terms_by_ωB97M-V_kJ_per_mol": -34.8, "centre": "Ge2", "centre's_charge": 1.81, "centre's_neighbours": [{"atoms": "Ge2–Ge5", "group": "GeH₄, which leaves", "length_ang": 4.549, "bond_order": 0, "charge": 0.39}, {"atoms": "Ge2–O1", "group": "OH", "length_ang": 1.825, "bond_order": 0.65, "charge": -0.81, "hydrogen_bonds_accepted": 1}, {"atoms": "Ge2–O3", "group": "OH", "length_ang": 1.809, "bond_order": 0.69, "charge": -0.84, "hydrogen_bonds_accepted": 1}, {"atoms": "Ge2–F4", "group": "F", "length_ang": 1.829, "bond_order": 0.51, "charge": -0.65, "hydrogen_bonds_accepted": 0}, {"atoms": "Ge2–F6", "group": "F", "length_ang": 1.862, "bond_order": 0.48, "charge": -0.65, "hydrogen_bonds_accepted": 0}, {"atoms": "Ge2–O9", "group": "OH", "length_ang": 1.792, "bond_order": 0.75, "charge": -0.88, "hydrogen_bonds_accepted": 0}], "imaginary_modes_counted_as_real_per_cm": ["19i"]}], "barrier": {"at_25_C_kJ_per_mol": {"ωB97M-V": 175.3, "PBE0-D3(BJ)": 170.7, "r²SCAN-D4": 162.8, "LC-ωPBE-D3(BJ)": 190.1, "ωB97M-V in C-PCM": 177.2}, "range_over_the_methods_kJ_per_mol": 27.3, "that_range_as_percent_of_ωB97M-V's_barrier": 16, "by_ωB97M-V_it_runs": "from the separate reactants to saddle 2", "its_parts_by_ωB97M-V_kJ_per_mol": {"energy_in_a_vacuum": 123.0, "the_continuum": -1.6, "zero_point_energy": 3.2, "thermal_enthalpy": -0.9, "minus_T_times_entropy": 51.6}, "the_same_rise_by_the_structures'_B3LYP-D4_kJ_per_mol": 194.1}, "rates": [{"celsius": 25, "barrier_by_ωB97M-V_kJ_per_mol": 175.3, "log10_of_the_rate_per_second_with_1_mol_per_L_of_etchant": {"ωB97M-V": -17.9, "PBE0-D3(BJ)": -17.1, "r²SCAN-D4": -15.7, "LC-ωPBE-D3(BJ)": -20.5, "ωB97M-V in C-PCM": -18.2}, "log10_of_the_dilute_rate_constant_from_the_separate_reactants_by_ωB97M-V_L_per_mol_s": -17.9}, {"celsius": 80, "barrier_by_ωB97M-V_kJ_per_mol": 185.4, "log10_of_the_rate_per_second_with_1_mol_per_L_of_etchant": {"ωB97M-V": -14.6, "PBE0-D3(BJ)": -13.9, "r²SCAN-D4": -12.7, "LC-ωPBE-D3(BJ)": -16.7, "ωB97M-V in C-PCM": -14.8}}], "another_path": {"mechanism": "associative: the centre takes a new group, and the bond breaks afterwards", "points": ["the reactants' complex", {"point": "saddle 4", "what": "Between the two ends of its descents, Ge2–F6 forms and H15 moves from F6 to O8.", "unstable_mode_per_cm": "138i", "that_mode_mostly_changes": ["Ge2–F6", "F6–H15", "O8–H15"], "free_energy_at_25_C_kJ_per_mol": {"ωB97M-V": 30.8, "PBE0-D3(BJ)": 30.1, "r²SCAN-D4": 23.3, "LC-ωPBE-D3(BJ)": 30.8, "ωB97M-V in C-PCM": 29.9}, "energy_without_thermal_terms_by_ωB97M-V_kJ_per_mol": -23.7, "centre": "Ge2", "centre's_charge": 1.39, "centre's_neighbours": [{"atoms": "Ge2–Ge5", "group": "GeH₃, which leaves", "length_ang": 2.439, "bond_order": 0.9, "charge": 0.28}, {"atoms": "Ge2–O1", "group": "OH", "length_ang": 1.799, "bond_order": 0.76, "charge": -0.88, "hydrogen_bonds_accepted": 0, "angle_from_the_leaving_atom": 123}, {"atoms": "Ge2–O3", "group": "OH", "length_ang": 1.814, "bond_order": 0.71, "charge": -0.84, "hydrogen_bonds_accepted": 1, "angle_from_the_leaving_atom": 123}, {"atoms": "Ge2–F4", "group": "F", "length_ang": 1.816, "bond_order": 0.55, "charge": -0.62, "hydrogen_bonds_accepted": 0, "angle_from_the_leaving_atom": 102}, {"atoms": "Ge2–F6", "group": "F", "length_ang": 2.397, "bond_order": 0.15, "charge": -0.6, "hydrogen_bonds_accepted": 1, "angle_from_the_leaving_atom": 88}], "other_changing_bonds": [{"atoms": "F6–H15", "length_ang": 1.16, "bond_order": 0.39}, {"atoms": "O8–H15", "length_ang": 1.187, "bond_order": 0.44}]}, {"point": "intermediate 3", "what": "an adduct", "molecules": "Ge₂H₅O₂F₂⁻ + H₃O⁺ + 2 H₂O", "free_energy_at_25_C_kJ_per_mol": {"ωB97M-V": 27.4, "PBE0-D3(BJ)": 27.4, "r²SCAN-D4": 15.9, "LC-ωPBE-D3(BJ)": 30.2, "ωB97M-V in C-PCM": 24.4}, "energy_without_thermal_terms_by_ωB97M-V_kJ_per_mol": -41.1, "centre": "Ge2", "centre's_charge": 1.4, "centre's_neighbours": [{"atoms": "Ge2–Ge5", "group": "GeH₃, which leaves", "length_ang": 2.434, "bond_order": 0.91, "charge": 0.27}, {"atoms": "Ge2–O1", "group": "OH", "length_ang": 1.827, "bond_order": 0.7, "charge": -0.84, "hydrogen_bonds_accepted": 1, "angle_from_the_leaving_atom": 125}, {"atoms": "Ge2–O3", "group": "OH", "length_ang": 1.844, "bond_order": 0.66, "charge": -0.82, "hydrogen_bonds_accepted": 1, "angle_from_the_leaving_atom": 123}, {"atoms": "Ge2–F4", "group": "F", "length_ang": 1.957, "bond_order": 0.39, "charge": -0.64, "hydrogen_bonds_accepted": 1, "angle_from_the_leaving_atom": 90}, {"atoms": "Ge2–F6", "group": "F", "length_ang": 1.883, "bond_order": 0.47, "charge": -0.67, "hydrogen_bonds_accepted": 0, "angle_from_the_leaving_atom": 98}]}, {"point": "saddle 5", "what": "Between the two ends of its descents, Ge2–Ge5 breaks.", "unstable_mode_per_cm": "28i", "that_mode_mostly_changes": ["Ge2–Ge5"], "free_energy_at_25_C_kJ_per_mol": {"ωB97M-V": 176.5, "PBE0-D3(BJ)": 171.0, "r²SCAN-D4": 162.8, "LC-ωPBE-D3(BJ)": 190.8, "ωB97M-V in C-PCM": 182.5}, "energy_without_thermal_terms_by_ωB97M-V_kJ_per_mol": 120.5, "centre": "Ge2", "centre's_charge": 1.9, "centre's_neighbours": [{"atoms": "Ge2–Ge5", "group": "GeH₃, which leaves", "length_ang": 3.658, "bond_order": 0.06, "charge": -0.34}, {"atoms": "Ge2–O1", "group": "OH", "length_ang": 1.77, "bond_order": 0.77, "charge": -0.81, "hydrogen_bonds_accepted": 1, "angle_from_the_leaving_atom": 78}, {"atoms": "Ge2–O3", "group": "OH", "length_ang": 1.753, "bond_order": 0.83, "charge": -0.83, "hydrogen_bonds_accepted": 1, "angle_from_the_leaving_atom": 63}, {"atoms": "Ge2–F4", "group": "F", "length_ang": 1.747, "bond_order": 0.65, "charge": -0.55, "hydrogen_bonds_accepted": 0, "angle_from_the_leaving_atom": 88}, {"atoms": "Ge2–F6", "group": "F", "length_ang": 1.744, "bond_order": 0.66, "charge": -0.56, "hydrogen_bonds_accepted": 0, "angle_from_the_leaving_atom": 166}]}, "intermediate 2", "saddle 3", "the products' complex"], "barrier_at_25_C_kJ_per_mol": {"ωB97M-V": 176.5, "PBE0-D3(BJ)": 171.0, "r²SCAN-D4": 162.8, "LC-ωPBE-D3(BJ)": 190.8, "ωB97M-V in C-PCM": 182.5}}, "net_reaction": {"about": "That bond's reaction with the neutral reagent, between separate molecules in the continuum with no explicit water, each at 1 mol/L but for water, which is pure. Against eight measured equilibria, ωB97M-V's net reactions are 28 kJ/mol (109%) too favourable for the four in which HF replaces a borate's OH, and 6 (47%) off on average for the rest. Against the NBS tables (Wagman et al., J. Phys. Chem. Ref. Data 11, Suppl. 2, 1982), ωB97M-V in SMD hydrates a lone HF 14 kJ/mol (43%) too weakly, and a water 4 kJ/mol (16%) too strongly, which by itself makes the side with HF too high.", "smiles": "F + [OH][Ge]([OH])([F])[GeH3] >> [GeH4] + [OH][Ge]([OH])([F])[F]", "free_energy_at_25_C_kJ_per_mol": {"ωB97M-V": -14.1, "PBE0-D3(BJ)": -4.3, "r²SCAN-D4": -18.3, "LC-ωPBE-D3(BJ)": -13.7, "CCSD(T)": -9.3, "ωB97M-V in C-PCM": -21.0}, "energy_without_thermal_terms_by_ωB97M-V_kJ_per_mol": -3.9}, "other_saddles_or_held_points": {"about": "These are the structures' own B3LYP-D4 energies, with no thermal terms, above the reactants' complex. None is on the paths above.", "list": [{"between": ["the products' complex", "intermediate 3"], "is_a_saddle": true, "energy_kJ_per_mol": 190.8, "changing_bonds_ang": ["Ge–Ge 2.74", "Ge–H 1.82", "O–H 1.50"]}]}, "starts_in_the_search": 8151, "doubts": ["Some of these results are doubtful; see the notes after them."], "series": ["Ge–GeH₃, with OH or F on the centre, in which what changes is the number of F groups on the centre", "Ge(OH)₂F–GeH₃ with each etchant"], "structures_ang": {"the separate cluster": ["O 2.155 -0.549 -0.336", "Ge 0.568 0.272 -0.452", "O 1.123 1.946 -0.140", "F 0.246 0.279 -2.225", "Ge -1.378 -0.630 0.718", "H 2.073 -1.516 -0.297", "H 0.387 2.571 -0.043", "H -1.599 -2.041 0.162", "H -1.027 -0.641 2.210", "H -2.547 0.309 0.402"], "the reactants' complex": ["O -0.809 -1.166 -0.744", "Ge 0.308 -0.212 -1.762", "O 1.871 -0.237 -0.859", "F 0.662 -1.319 -3.132", "Ge -0.594 1.924 -2.518", "F 0.338 -2.912 0.998", "O -2.079 0.430 1.123", "O 1.688 -1.091 1.707", "O -0.038 0.545 2.932", "H -0.383 -1.873 -0.203", "H 2.502 0.434 -1.168", "H -0.753 2.781 -1.258", "H 0.432 2.506 -3.494", "H -1.936 1.617 -3.191", "H 0.953 -2.121 1.364", "H -1.695 -0.172 0.442", "H -2.865 -0.030 1.455", "H 1.867 -0.672 0.828", "H 1.086 -0.451 2.187", "H -0.812 0.552 2.310", "H 0.257 1.467 2.984"], "saddle 1": ["O -0.201 1.872 -0.940", "Ge -0.662 0.167 -0.596", "O 0.643 -0.701 0.338", "F -1.610 0.707 0.916", "Ge -2.326 -1.199 -1.721", "F 0.525 -0.245 -2.416", "O -0.439 2.273 2.790", "O 2.205 -1.573 -1.387", "O 1.797 0.791 2.251", "H 0.331 1.890 -1.751", "H 1.059 -0.148 1.061", "H -1.687 -2.575 -1.953", "H -2.660 -0.513 -3.052", "H -3.568 -1.307 -0.824", "H 1.045 1.355 2.564", "H -0.967 1.745 2.151", "H -0.854 2.116 3.652", "H 1.535 -1.038 -2.033", "H 2.110 -2.528 -1.557", "H 1.679 -1.341 -0.510", "H 2.048 0.253 3.018"], "intermediate 1": ["O 0.491 -0.862 0.723", "Ge -1.598 -0.593 0.418", "O -1.202 1.148 0.117", "F -3.423 -0.237 0.418", "Ge -1.565 -2.430 -1.189", "F -1.652 -0.885 2.188", "O 1.932 -0.117 -1.424", "O 1.246 2.260 -0.206", "O 1.596 1.050 2.260", "H 1.799 0.829 -1.183", "H -2.017 1.652 -0.043", "H -0.501 -2.083 -2.240", "H -2.961 -2.548 -1.813", "H -1.183 -3.698 -0.414", "H 1.016 -0.694 -0.110", "H 1.444 -0.240 -2.253", "H 1.645 1.650 1.482", "H 0.300 1.971 -0.140", "H 1.230 3.186 -0.490", "H 0.885 -0.232 1.390", "H 2.517 0.874 2.507"], "saddle 2": ["O -1.200 0.293 1.501", "Ge 0.391 0.344 2.267", "O 1.743 0.672 1.199", "F 0.587 -1.019 3.345", "Ge 0.990 -2.234 -0.082", "F 0.376 1.673 3.409", "O -1.230 -0.659 -2.619", "O -1.342 1.276 -0.960", "O 0.962 2.357 -0.926", "H -1.948 0.357 2.122", "H 1.791 -0.172 0.643", "H 0.711 -2.239 -1.659", "H 1.949 -3.502 -0.096", "H -0.336 -3.018 0.311", "H -1.396 0.888 -0.039", "H -0.558 -1.294 -2.290", "H -2.058 -1.165 -2.660", "H -1.314 0.488 -1.627", "H -0.426 1.760 -0.995", "H 1.357 1.894 -0.153", "H 0.950 3.299 -0.689"], "intermediate 2": ["O -3.114 0.638 -0.389", "Ge -1.719 1.362 -1.143", "O -0.280 1.512 -0.160", "F -2.252 2.931 -1.702", "Ge 2.533 0.958 -1.507", "F -1.342 0.549 -2.650", "O -2.393 -1.427 1.268", "O 1.908 -1.663 1.084", "O -0.104 -0.256 1.752", "H -2.884 -0.128 0.200", "H 0.636 1.394 -0.679", "H 3.239 -0.337 -0.880", "H 2.737 0.523 -3.021", "H 3.813 1.894 -1.406", "H -0.148 0.480 1.055", "H -2.353 -2.295 0.830", "H -2.975 -1.550 2.036", "H 2.384 -1.171 0.380", "H 2.556 -1.772 1.800", "H -0.952 -0.792 1.624", "H 0.711 -0.848 1.507"], "saddle 3": ["O -3.038 0.658 -0.504", "Ge -1.601 1.409 -1.159", "O -0.184 1.497 -0.157", "F -2.121 3.002 -1.677", "Ge 2.613 0.954 -1.345", "F -1.215 0.662 -2.703", "O -2.426 -1.350 1.273", "O 1.911 -1.675 1.251", "O -0.121 -0.203 1.769", "H -2.836 -0.080 0.127", "H 0.849 1.338 -0.667", "H 3.346 -0.287 -0.671", "H 2.805 0.524 -2.852", "H 3.796 1.993 -1.228", "H -0.132 0.512 1.031", "H -3.040 -1.432 2.022", "H -2.388 -2.234 0.871", "H 1.670 -2.530 0.857", "H 2.416 -1.210 0.553", "H -0.978 -0.721 1.646", "H 0.673 -0.828 1.564"], "the products' complex": ["O -0.685 -0.744 -1.378", "Ge -1.810 -0.782 0.059", "O -1.341 0.203 1.502", "F -2.655 0.686 -0.635", "Ge 2.729 -0.727 0.345", "F -0.906 -2.265 0.726", "O 0.028 2.381 0.680", "O 0.448 1.518 -1.613", "O -3.353 -1.691 -0.002", "H 3.138 0.484 -0.514", "H -0.803 -0.329 2.111", "H 1.691 -0.292 1.390", "H 3.975 -1.288 1.056", "H 2.128 -1.815 -0.562", "H -0.560 3.153 0.679", "H -0.501 1.635 1.075", "H -3.217 -2.592 0.331", "H 0.017 0.573 -1.576", "H 0.289 1.942 -0.643", "H -0.021 -1.449 -1.300", "H 1.408 1.398 -1.731"], "saddle 4": ["O -3.403 -0.165 -0.219", "Ge -1.684 -0.673 -0.374", "O -0.937 0.063 -1.854", "F -2.065 -2.244 -1.202", "Ge -0.361 -1.422 1.533", "F -1.385 1.574 0.406", "O 1.702 -0.658 -2.153", "O 0.811 2.312 0.782", "O 2.534 0.493 0.151", "H -3.451 0.704 0.213", "H -0.844 1.022 -1.729", "H 0.882 -2.117 0.961", "H 0.013 -0.227 2.413", "H -1.248 -2.423 2.289", "H -0.300 1.931 0.609", "H 0.735 -0.464 -2.106", "H 1.767 -1.625 -2.142", "H 1.482 1.577 0.549", "H 0.934 2.514 1.725", "H 2.256 0.027 -0.683", "H 2.563 -0.199 0.830"], "intermediate 3": ["O 1.001 0.736 1.143", "Ge -0.590 -0.160 1.075", "O -0.622 -1.425 -0.267", "F -1.156 1.118 -0.296", "Ge -2.548 0.382 2.414", "F 0.153 -1.451 2.227", "O 0.146 1.409 -2.570", "O 1.109 -0.911 -2.079", "O 2.963 -0.343 -0.403", "H 0.904 1.589 0.690", "H 0.389 -1.195 -1.398", "H -2.444 1.861 2.819", "H -2.602 -0.513 3.662", "H -3.796 0.165 1.542", "H -0.433 -2.296 0.120", "H -0.470 1.457 -3.317", "H -0.417 1.396 -1.754", "H 0.780 0.010 -2.398", "H 1.932 -0.730 -1.489", "H 3.373 -1.118 0.011", "H 2.328 0.019 0.270"], "saddle 5": ["O -0.483 0.480 1.966", "Ge -1.702 1.341 1.015", "O -1.532 1.453 -0.726", "F -3.296 0.829 1.515", "Ge -1.402 -1.798 -0.839", "F -1.575 2.979 1.598", "O 1.146 2.231 -1.144", "O 2.314 -1.634 -0.390", "O 1.897 0.634 0.691", "H 0.182 2.036 -1.176", "H -1.528 0.481 -1.029", "H -0.040 -2.401 -1.431", "H -2.353 -2.853 -1.554", "H -1.304 -2.566 0.553", "H -0.675 -0.475 2.037", "H 1.488 2.006 -2.024", "H 1.646 1.282 -0.080", "H 1.463 -1.969 -0.747", "H 2.607 -2.309 0.244", "H 1.075 0.550 1.250", "H 2.071 -0.297 0.272"]}, "notes_on_the_results": {"doubts": ["For saddle 5: the surface is so flat that the vibrations don't confirm it as a saddle."]}, "run_times": ["search by a learned potential (OrbMol-v2) plus a model of solvation, 2 runs (11 to 21 atoms): 238 to 1,208 s each on 16 vCPUs (AMD EPYC).", "convergence of saddles, with the descents to their ends, by B3LYP-D4 in C-PCM water, in PySCF, 6 runs (21 atoms): 408 to 1,192 s each on 8 vCPUs (AMD EPYC, Intel Xeon).", "relaxation of the lowest candidates by B3LYP-D4 in C-PCM water, in PySCF, 6 runs (21 atoms): 78 to 641 s each on 8 vCPUs (AMD EPYC, Intel Xeon).", "vibrations by B3LYP-D4 in C-PCM water, in PySCF, 10 runs (21 atoms): 351 to 843 s each on 16 vCPUs (AMD EPYC, Intel Xeon).", "def2-TZVPD single points in PySCF, in four functionals in SMD water, and in ωB97M-V also in C-PCM and a vacuum, 17 runs (2 to 21 atoms): 11 to 1,022 s each on 4 vCPUs (AMD EPYC, Intel Xeon).", "search by a learned potential (OrbMol-v2) plus a model of solvation, 4 runs (2 to 10 atoms): 11 to 206 s each on 4 vCPUs (AMD EPYC).", "relaxation of the lowest candidates by B3LYP-D4 in C-PCM water, in PySCF, 5 runs (2 to 11 atoms): 12 to 233 s each on 4 vCPUs (AMD EPYC).", "vibrations by B3LYP-D4 in C-PCM water, in PySCF, 5 runs (2 to 11 atoms): 7 to 180 s each on 4 vCPUs (AMD EPYC)."]}